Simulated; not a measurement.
{"formula": "Sr3Ga2As4", "space_group": "C2/c", "property": "surface energy and band edges", "of": {"face": "(1 0 -1)", "termination": "Ga, with As at 0.12 Å beneath it as cut"}, "method": {"name": "r²SCAN+rVV10 on a slab, with HSE06 for the band edges that are marked so", "program": "dft", "known_error": "In our tests on ten faces, ionisation energies were on average 0.4 eV off in HSE06 and 0.8 in r²SCAN, and up to 1.1 and 1.7 too low (MgO), and seven faces' affinities 0.3 and 0.4 eV off on average, and up to 0.9 and 1.2; the surface energy is untested."}, "notes": ["The cut breaks 10.1 Sr–As (3.05 to 3.51 Å) and 2.5 Ga–As (2.46 Å) bonds per nm², for the two new faces together.", "The slab is bare and stoichiometric. A learned potential (PET-OMat) chose its cut and starting positions, from which r²SCAN+rVV10 relaxed it, with its middle held. A reconstruction may have been missed."], "caution": "The crystal's structure or ground state is in some doubt; see the notes after the results.", "structure": {"cell": {"a": 13.494, "b": 10.486, "c": 6.786, "beta": 90.34}, "sites": [["Sr", "4e", 0, 0.1003, 0.25], ["Sr", "8f", 0.1231, 0.3727, 0.9656], ["Ga", "8f", 0.2037, 0.1206, 0.583], ["As", "8f", 0.1169, 0.3249, 0.477], ["As", "8f", 0.1563, 0.0848, 0.9282]], "relaxed_in": "r²SCAN+rVV10", "starting_structure": "a calculated one from the Materials Project", "slab": {"atoms": 108, "thickness_A": 18.2, "surface_cell": {"a": 10.49, "b": 15.07, "gamma": 90.0}}}, "values": {"surface_energy_J_per_m2": 0.59, "ionisation_energy_eV": 3.66, "electron_affinity_eV": 2.59, "ionisation_energy_hse06_eV": 3.76, "electron_affinity_hse06_eV": 2.42, "gap_at_face_eV": 1.07, "tensile_surface_stress_averaged_over_directions_N_per_m": 0.3, "outer_atoms_move_out_from_slab_middle_A": {"Ga": -0.72}}, "ground_state": {"method": "r²SCAN+rVV10", "program": "dft", "energy_above_hull_meV_per_atom": 0, "magnetic_order": "none"}, "notes_on_the_results": {"notes": ["The remaining notes are on the crystal's structure and ground state.", "At its size, the gap in r²SCAN+rVV10 is typically 20 to 40% too narrow, by our tests, and can be under half the real one."]}, "run_times": {"this_property": ["The learned potential PET-OMat, first guess at the structure, which DFT may not use (18 atoms): 8 s on 4 vCPUs (AMD EPYC).", "The learned potential PET-OMat, screening and relaxations of candidate slabs, 3 runs (at most 128 atoms): from 65 s (1 face) to 4.3 min (13 faces) on 16 vCPUs, summing to 7.2 min.", "r²SCAN+rVV10 relaxation in a fixed cell (72 atoms, 4 k-points, cell with vacuum, 5 steps): 88 s on 16 vCPUs (AMD EPYC).", "r²SCAN+rVV10 single point (72 atoms, 4 k-points, cell with vacuum): 61 s on 16 vCPUs (Intel Xeon).", "r²SCAN+rVV10 single point, 2 runs: 13 s (18 atoms, 32 k-points) and 48 s (36 atoms, 40 k-points) on 4 vCPUs (AMD EPYC 9R45).", "r²SCAN+rVV10 relaxation in a fixed cell, 6 runs (cell with vacuum): from 29 s (36 atoms, 6 k-points, 5 steps) to 4.7 min (108 atoms, 6 k-points, 6 steps) on 16 vCPUs (AMD EPYC), summing to 9.8 min.", "r²SCAN+rVV10 relaxation in a fixed cell (36 atoms, 6 k-points, cell with vacuum, 5 steps): 4 s on one H100 GPU.", "r²SCAN+rVV10 single point, 18 runs: from 14 s (36 atoms, 4 k-points, cell with vacuum) to 9.2 min (108 atoms, 28 k-points, cell with vacuum) on 16 vCPUs, summing to 29 min.", "r²SCAN+rVV10 single point, 2 runs (18 atoms): 15 s (3×3×3 k-mesh) and 20 s (36 k-points) on 4 vCPUs.", "r²SCAN+rVV10 single point with band energies, 4 runs (cell with vacuum): from 83 s (54 atoms, 9 k-points, bands at 20 k-points) to 9.5 min (108 atoms, 8 k-points, bands at 17 k-points) on 16 vCPUs (AMD EPYC), summing to 16 min.", "r²SCAN+rVV10 single point with band energies, 2 runs (18 atoms, bands at 1 k-point): 16 s (16 k-points) and 23 s (36 k-points) on 4 vCPUs (AMD EPYC).", "HSE06 single point with band energies (18 atoms, 36 k-points, bands at 3 k-points): 38 s on 32 vCPUs (AMD EPYC).", "HSE06 single point, 4 runs (cell with vacuum): from 58 s (36 atoms, 4 k-points) to 3.6 min (72 atoms, 2 k-points) on 16 vCPUs (AMD EPYC), summing to 8.3 min.", "Together these used 20 vCPU-hours and 4 s of an H100.", "These runs were for 5 cuts of its faces together."]}}